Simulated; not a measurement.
{"formula": "C16H12O2S2", "space_group": "P2_1/c", "property": "electric field gradients and quadrupole couplings", "method": {"name": "r²SCAN+rVV10", "program": "dft", "known_error": "In our tests on 74 crystals, 83 quadrupole couplings of various elements lay typically 10% from the measured ones, and within 25% four times in five, though small ones can be far off."}, "notes": ["The gradients are for atoms at rest. Vzz is the tensor's principal value of largest size. A coupling is the size of eQVzz/h, for the isotope's tabulated quadrupole moment Q (Stone, IAEA, INDC(NDS)-0833, 2021). A site's number counts its element's sites in the structure's order.", "Our tests had no ²H. Where water or a CH₃, NH₃ or NH₄ group turns, a measured coupling is an average, and can be far smaller.", "The remaining notes are on the crystal's structure and ground state.", "In a crystal of molecules, the gap in r²SCAN+rVV10 was typically 35 to 45% narrower than by G₀W₀ in our tests."], "caution": "Some of these results are doubtful; see the notes after them.", "structure": {"cell": {"a": 8.141, "b": 10.482, "c": 7.612, "beta": 97.16}, "sites": [["C", "4e", 0.0086, 0.0655, 0.4962], ["C", "4e", 0.1264, 0.6355, 0.9497], ["C", "4e", 0.1507, 0.7323, 0.4392], ["C", "4e", 0.224, 0.0286, 0.9217], ["C", "4e", 0.2485, 0.5504, 0.9027], ["C", "4e", 0.2961, 0.6885, 0.3829], ["C", "4e", 0.3937, 0.5956, 0.8454], ["C", "4e", 0.4163, 0.7258, 0.8362], ["H", "4e", 0.0576, 0.6675, 0.4766], ["H", "4e", 0.1044, 0.0238, 0.8384], ["H", "4e", 0.2065, 0.0156, 0.0607], ["H", "4e", 0.2813, 0.1208, 0.9046], ["H", "4e", 0.4867, 0.5307, 0.8074], ["H", "4e", 0.4723, 0.2353, 0.2078], ["O", "4e", 0.3357, 0.5636, 0.3686], ["S", "4e", 0.194, 0.1097, 0.4251]], "relaxed_in": "r²SCAN+rVV10", "starting_structure": "a measured one from the Crystallography Open Database"}, "values": {"sites": {"C1": {"Vzz_1e21_V_per_m2": -1.75, "asymmetry": 0.62}, "C2": {"Vzz_1e21_V_per_m2": 1.88, "asymmetry": 0.47}, "C3": {"Vzz_1e21_V_per_m2": 1.23, "asymmetry": 0.17}, "C4": {"Vzz_1e21_V_per_m2": 4.41, "asymmetry": 0.05}, "C5": {"Vzz_1e21_V_per_m2": -2.26, "asymmetry": 0.56}, "C6": {"Vzz_1e21_V_per_m2": -3.39, "asymmetry": 0.17}, "C7": {"Vzz_1e21_V_per_m2": 2.75, "asymmetry": 0.27}, "C8": {"Vzz_1e21_V_per_m2": 1.95, "asymmetry": 0.32}, "H1": {"Vzz_1e21_V_per_m2": 2.96, "asymmetry": 0.1, "isotope": "2H", "quadrupole_coupling_size_MHz": 0.204, "highest_NQR_line_MHz": 0.159}, "H2": {"Vzz_1e21_V_per_m2": 2.67, "asymmetry": 0.08, "isotope": "2H", "quadrupole_coupling_size_MHz": 0.184, "highest_NQR_line_MHz": 0.142}, "H3": {"Vzz_1e21_V_per_m2": 2.67, "asymmetry": 0.08, "isotope": "2H", "quadrupole_coupling_size_MHz": 0.184, "highest_NQR_line_MHz": 0.142}, "H4": {"Vzz_1e21_V_per_m2": 2.78, "asymmetry": 0.1, "isotope": "2H", "quadrupole_coupling_size_MHz": 0.192, "highest_NQR_line_MHz": 0.149}, "H5": {"Vzz_1e21_V_per_m2": 2.77, "asymmetry": 0.08, "isotope": "2H", "quadrupole_coupling_size_MHz": 0.191, "highest_NQR_line_MHz": 0.147}, "H6": {"Vzz_1e21_V_per_m2": 2.91, "asymmetry": 0.08, "isotope": "2H", "quadrupole_coupling_size_MHz": 0.201, "highest_NQR_line_MHz": 0.155}, "O": {"Vzz_1e21_V_per_m2": 17.4, "asymmetry": 0.72, "Vzz_axis": "at 31° to its shortest bond (to C)", "isotope": "17O", "quadrupole_coupling_size_MHz": 10.8, "highest_NQR_line_MHz": 2.99}, "S": {"Vzz_1e21_V_per_m2": 18.5, "asymmetry": 0.97, "isotope": "33S", "quadrupole_coupling_size_MHz": 31.1, "highest_NQR_line_MHz": 17.8}}}, "ground_state": {"method": "r²SCAN+rVV10", "program": "dft", "energy_above_hull_meV_per_atom": 199, "magnetic_order": "none"}, "notes_on_the_results": {"notes": ["By Löwdin's projections, O's p orbital along the axis of Vzz holds 1.25 electrons, and the two across it 1.73 each on average. These counts move charge from anions to cations, so they compare only between sites with like neighbours, and to about 0.03 electron. In our tests such counts followed large changes of a gradient, but not always those of about 10%.", "Where the asymmetry is near 1, Vzz's sign and axis say little.", "The remaining notes are on the crystal's structure and ground state.", "Its volume ends 5% smaller than in the measured structure from which it began. The calculation leaves out thermal and zero-point expansion."]}, "run_times": {"this_property": ["r²SCAN+rVV10 single point with electric field gradients (64 atoms, 60 k-points): 24 s on 16 vCPUs (Intel Xeon).", "r²SCAN+rVV10 single point (64 atoms, 60 k-points): 31 s on 16 vCPUs (AMD EPYC).", "Together these used 15 vCPU-minutes."]}}